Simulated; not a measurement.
{"formula": "Ca3La3(BO3)5", "space_group": "P6_3mc", "property": "second-order optical susceptibility", "method": {"name": "r²SCAN perturbation theory to third order, for the electrons at low frequency with the ions held", "program": "The DFT code, with our own scripts for the figures over directions", "known_error": "In our tests on 17 crystals with gaps over 1.5 eV in r²SCAN, a main entry was typically 15% from the one measured with infrared light and at worst 3 times it, in NaNO₂, and small entries were far rougher."}, "notes": ["The response has local fields but no excitons, and keeps r²SCAN's own gap, which is about 5.0 eV on its k-mesh, though a mesh can miss the band edges.", "d is half of χ⁽²⁾, in Voigt's notation with x along a and z along c. Symmetry, and Kleinman's at low frequency, gives the entries that aren't listed, and all change sign in the inverted crystal.", "A powder's d is Kurtz and Perry's root mean square over orientations, which ignores phase matching. The largest d is a size, without its sign.", "Miller's ratio is the powder's d over the cube of the mean linear susceptibility.", "The remaining notes are on the crystal's structure and ground state.", "The gap in r²SCAN is typically 20 to 30% too narrow, by our tests."], "structure": {"cell": {"a": 10.52, "c": 6.393}, "sites": [["Ca", "6c", 0.473, 0.527, 0], ["La", "6c", 0.1563, 0.8437, 0.3202], ["B", "2a", 0, 0, 0.4852], ["B", "2b", "1/3", "2/3", 0.3355], ["B", "6c", 0.1989, 0.8011, 0.7863], ["O", "6c", 0.0754, 0.9246, 0.9786], ["O", "6c", 0.2265, 0.7735, 0.9839], ["O", "6c", 0.4096, 0.5904, 0.3351], ["O", "12d", 0.0724, 0.3738, 0.685]], "relaxed_in": "r²SCAN", "starting_structure": "a measured one from the Crystallography Open Database"}, "values": {"powder_d_pm_per_V": 0.69, "largest_d_with_pump_and_harmonic_polarised_alike_pm_per_V": 1.64, "light_polarised_for_that_d": "along c", "d_pm_per_V": {"d33": 1.64, "d31": -0.38}, "refractive_indices_for_light_polarised": {"across c": 1.856, "along c": 1.834}, "miller_ratio_pm_per_V": 0.049}, "ground_state": {"method": "r²SCAN", "program": "dft", "energy_above_hull_meV_per_atom": 0, "magnetic_order": "none"}, "run_times": {"this_property": ["r²SCAN DFPT Raman tensors and χ⁽²⁾ with their ground state (52 atoms, 12 k-points, further k-points of its own for the field's response): 2.9 min on 16 vCPUs (AMD EPYC)."]}}